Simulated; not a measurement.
{"formula": "CsCuAlF6", "space_group": "Pnma", "property": "effective masses", "method": {"name": "r²SCAN without spin–orbit coupling or phonons, as the bare bands' conductivity masses, averaged over each edge's carriers at 300 K", "program": "The DFT code and BoltzTraP2 26.3.1", "known_error": "We have no test on magnets or on bands as narrow as its electrons' and holes', whose masses depend strongly on the functional, and whose real carriers often hop as small polarons."}, "notes": ["A carrier's mass is the harmonic mean over directions.", "The distance to the next band is the least at one k-point, among the states within 0.1 eV of the edge.", "The moments are held in their order, which a real crystal may have lost at 300 K. Another order, even of nearly the same energy, can halve or double a heavy mass.", "Values are capped at 50 mₑ. A heavier mass is only rough, and the interpolation's noise can make it far too light.", "Coordinates of k are in the reciprocal axes of the conventional cell.", "The remaining notes are on the crystal's structure and ground state.", "r²SCAN can choose the wrong magnetic order, or give one to a crystal that really has none."], "caution": "Some of these results are doubtful; see the notes after them.", "structure": {"cell": {"a": 6.987, "b": 7.144, "c": 10.174}, "sites": [["Cs", "4c", 0.0111, 0.25, 0.3711], ["Cu", "4c", 0.2212, 0.25, 0.7434], ["Al", "4a", 0, 0, 0], ["F", "4c", 0.0357, 0.25, 0.0379], ["F", "4c", 0.467, 0.25, 0.8214], ["F", "8d", 0.1504, 0.0204, 0.8578], ["F", "8d", 0.2065, 0.5529, 0.0976]], "relaxed_in": "r²SCAN", "starting_structure": "a calculated one from the Materials Project"}, "values": {"electron_mass_mₑ": 14, "electron_masses_by_direction_mₑ": {"along a": 7.5, "along c": 20, "along b": 39}, "electron_density_of_states_mass_mₑ": 9.5, "effective_density_of_conduction_states_at_300_K_per_cm3": 7.3e+20, "conduction_bottom_at": "zone-boundary point k = (0.5, 0, 0)", "distance_to_the_next_conduction_band_of_its_spin_eV": 0.0, "hole_mass_mₑ": 13, "hole_masses_by_direction_mₑ": {"along c": 6.4, "along b": 13, "along a": "over 50"}, "hole_density_of_states_mass_mₑ": 12, "effective_density_of_valence_states_at_300_K_per_cm3": 1e+21, "valence_top_at": "Γ", "distance_to_the_next_valence_band_of_its_spin_eV": 0.0}, "ground_state": {"method": "r²SCAN", "program": "dft", "energy_above_hull_meV_per_atom": 0, "magnetic_order": "antiferromagnetic"}, "notes_on_the_results": {"notes": ["The valence band comes within 0.02 eV of its top at the zone-boundary point k = (0.5, 0, 0) too.", "Holes, whose edge lies at Γ: 6.41 mₑ along c, 13.2 along b and over 4800 along a, with a harmonic mean of 12.9. Their band comes within 0.02 eV of that edge at the zone-boundary point k = (0.5, 0, 0), where the gap counts as direct. Their density-of-states mass, with all bands and valleys, is 12.0 mₑ. At the edge's own wavevector, the next band of its spin lies 0.14 eV lower. Among the states within 0.1 eV of the edge, that vertical distance falls to zero.", "The gap of these bands, 1.17 eV, is well under HSE06's, 4.58, but HSE06 can overstate the gaps of such compounds, so either may be the nearer.", "The remaining notes are on the crystal's structure and ground state.", "Without a U, the gap in r²SCAN of a compound with moments on an open d shell can be several times too narrow."]}, "run_times": {"this_property": ["r²SCAN single point with band energies, 5 runs (36 atoms, 72 k-points, spin-polarised): from 49 s (bands at 1 k-point) to 6.4 min (bands at 320 k-points) on 16 vCPUs (AMD EPYC), summing to 17 min.", "BoltzTraP2, band interpolation and Boltzmann transport (36 atoms, 8 bands, 115 irreducible k-points): 3 s on 4 vCPUs (Intel Xeon).", "Together these used 4.6 vCPU-hours."]}}